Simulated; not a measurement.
{"formula": "InN", "space_group": "P6_3mc", "property": "a dopant's or impurity's charge states, levels and formation energy", "of": {"defect": "interstitial Mg"}, "series": ["Guests between the atoms in InN (P6_3mc)", "Mg between the atoms in different crystals"], "results": {"r²SCAN": {"method": {"name": "r²SCAN supercell at one k-point, searched from several starting structures in PBEsol, corrected for its size, and set against HSE06's band edges, with the energies of the states that are stable or nearly so from a larger supercell of 140 atoms at four k-points", "program": "VASP 6.6.1 for the supercells and the alignment of the band edges, and our DFT code for the host's permittivities, gap in HSE06 and competing phases, with our own scripts for the search, the relaxations and the size correction", "known_error": "As it's run here, against 10 measured levels of interstitials (all in Si or Ge), this method was 0.08 eV off on average, or 7% of the gap (18% at worst), where guessing mid-gap is 27% off. Any that it didn't find in the gap (2) count as at its edge. That passed our mark. For impurities of all sorts it missed our pass mark in Ge, since it lacked over a fifth of the levels and it often mistook the change from one guest to another: 29 levels were 24% of the gap off on average, and mostly too high. The tests of the method as it's run here weren't blind: the calculation, and our rules for which values count, were refined after results on those cases had been seen, though nothing was fitted to them. Formation energies were checked only for 8 interstitial 3d metals in Si, and were 0.43 eV (16%) from measured ones on average, and mostly too low.", "formation_energies": "They are VASP's, all lowered by 0.01 eV, which is our DFT code's difference from it on single points at a charge of +2, each with its own elements. That is because VASP's PAW files here are lighter."}, "values": {"host_band_gap_in_HSE06_eV": 0.68, "stable_charges": [2, 1, 0], "further_charges_may_be_stable": true, "transition_levels": [{"charges": "+2/+1", "rests_on": "a hydrogen-like model with r²SCAN's band mass", "above_valence_band_eV": 0.66, "below_conduction_band_eV": 0.02, "kind": "shallow donor"}, {"charges": "+1/0", "rests_on": "a hydrogen-like model with r²SCAN's band mass", "above_valence_band_eV": 0.67, "below_conduction_band_eV": 0.01, "kind": "shallow donor"}], "formation_energy_with_fermi_level_at_valence_band_top_eV": {"+2": -0.45, "+1": 0.21, "0": 0.88}, "formation_energy_with_fermi_level_in_mid_gap_eV": 0.23, "growth_for_these_energies": {"chemical_potentials_from_elements_at_0_K_eV": {"Mg": -1.4}, "in_equilibrium_with": ["elemental In", "solid Mg₃N₂ from the Materials Project"]}}, "bader_charges": {"method": "Bader's partition of r²SCAN's density in our DFT code, on VASP's structures and spins, in units of e. They are usually much smaller than formal charges.", "by_the_cell's_charge": {"+2": {"guest": 1.69, "nearest_neighbours": [{"element": "N", "count": 3, "mean_charge": -1.67, "in_the_perfect_crystal": -1.56}]}}}, "second_code": {"method": "Our DFT code repeated the stable states in r²SCAN as single points on VASP's structures and spins, with its own PAW files and its own energies of the elements. It then searched each for a lower electronic state, with the spin free and the atoms held. The structures, the band edges, any change in a larger supercell and any hydrogen-like estimate are taken from the first calculation, so those aren't checked.", "formation_energy_from_the_elements_in_mid_gap": {"VASP_eV": -1.16, "dft_eV": -1.17, "difference_as_percent": -1.3}, "search_by_charge": {"+2": "It found no state more than 0.05 eV lower."}}}, "HSE06": {"method": {"name": "HSE06 supercell at one k-point, with the atoms relaxed from where r²SCAN left them after a search in PBEsol, and corrected for its size, with r²SCAN's changes of energy in a larger supercell of 140 atoms at four k-points", "program": "Our DFT code, after the semilocal runs in VASP 6.6.1, with our own scripts for the search, the relaxations and the size correction", "known_error": "As it's run here, against 9 measured levels of interstitials (all in Si or Ge), this method was 0.13 eV off on average, or 12% of the gap (28% at worst), where guessing mid-gap is 26% off. Any that it didn't find in the gap (2) count as at its edge. That missed our pass mark, since it lacked over a fifth of the levels. It gave no value for 1 more. For impurities of all sorts it missed our pass mark in Ge, since it lacked over a fifth of the levels and it often mistook the change from one guest to another: 30 levels were 24% of the gap off on average, and mostly too high. The tests of the method as it's run here weren't blind: the calculation, and our rules for which values count, were refined after results on those cases had been seen, though nothing was fitted to them."}, "values": {"host_band_gap_eV": 0.68, "stable_charges": [2, 1, 0], "further_charges_may_be_stable": true, "transition_levels": [{"charges": "+2/+1", "rests_on": "a hydrogen-like model with r²SCAN's band mass", "above_valence_band_eV": 0.66, "below_conduction_band_eV": 0.02, "kind": "shallow donor"}, {"charges": "+1/0", "rests_on": "a hydrogen-like model with r²SCAN's band mass", "above_valence_band_eV": 0.68, "below_conduction_band_eV": 0.0, "kind": "shallow donor"}]}}, "DD-RSH-CAM": {"method": {"name": "DD-RSH-CAM supercell at one k-point, with the atoms relaxed from where r²SCAN left them after a search in PBEsol, and corrected for its size, with r²SCAN's changes of energy in a larger supercell of 140 atoms at four k-points", "program": "Our DFT code, after the semilocal runs in VASP 6.6.1, with our own scripts for the search, the relaxations and the size correction", "known_error": "As it's run here, against 9 measured levels of interstitials (all in Si or Ge), this method was 0.23 eV off on average, or 20% of the gap (54% at worst), and mostly too high, where guessing mid-gap is 26% off. Any that it didn't find in the gap (2) count as at its edge. That missed our pass mark, since it lacked over a fifth of the levels. It gave no value for 1 more. For impurities of all sorts it missed our pass mark in Ge, since it lacked over a fifth of the levels and it often mistook the change from one guest to another: 30 levels were 23% of the gap off on average, and mostly too high. The tests of the method as it's run here weren't blind: the calculation, and our rules for which values count, were refined after results on those cases had been seen, though nothing was fitted to them."}, "values": {"host_band_gap_eV": 0.68, "stable_charges": [2, 1, 0], "further_charges_may_be_stable": true, "transition_levels": [{"charges": "+2/+1", "rests_on": "a hydrogen-like model with r²SCAN's band mass", "above_valence_band_eV": 0.66, "below_conduction_band_eV": 0.02, "kind": "shallow donor"}, {"charges": "+1/0", "rests_on": "a hydrogen-like model with r²SCAN's band mass", "above_valence_band_eV": 0.68, "below_conduction_band_eV": 0.0, "kind": "shallow donor"}]}}}, "agreement": "The functionals r²SCAN, HSE06 and DD-RSH-CAM agree that this defect can turn positive (a donor level), and that it is stable at a charge of +2, +1 and 0. A level counts here however deep it is, and needn't dope the crystal. Further charges may be stable in each. Of the levels that can be compared, (+1/0) differs most: r²SCAN, HSE06 and DD-RSH-CAM make it shallow by the same hydrogen-like model, and differ by 1% of the gap. These results aren't independent: the hybrids start from r²SCAN's structures and spins, or from each other's, and try no other charge, and r²SCAN takes HSE06's band edges.", "formation_energy_from_the_elements_in_mid_gap": {"about": "The guest comes from its element at 0 K, and any atom that it replaces returns to its own, so no compound limits their chemical potentials. The Fermi level is in the middle of HSE06's gap, and each method has its own lowest charge there. The elements have r²SCAN's structures and magnetic orders in each method, but for weak moments and moves worth under 0.05 eV, and any change that r²SCAN found in a larger supercell is added in each. Unless it's noted otherwise, the r²SCAN and rev-vdW-DF2 values are VASP's, shifted by our DFT code's difference from it on single points in r²SCAN. The HSE06 value comes from the same code and supercells as its levels, with no dispersion forces. The rev-vdW-DF2 value comes from single points in VASP on r²SCAN's structures and spins, at each charge within 0.5 eV of the lowest in r²SCAN. HSE06's and rev-vdW-DF2's formation energies haven't been checked against measurements.", "r²SCAN": {"program": "VASP, shifted towards our DFT code", "charge": 2, "energy_eV": -1.17}, "HSE06": {"program": "our DFT code", "charge": 2, "energy_eV": -1.0, "by_charge_with_fermi_level_at_valence_band_top_eV": {"+2": -1.68}}, "rev-vdW-DF2": {"program": "VASP, shifted towards our DFT code", "charge": 2, "energy_eV": -1.08}, "agreement": {"on_the_sign": "they agree", "spread_eV": 0.17, "spread_as_percent_of_the_mean_size": 16}}, "explaining_quantities": {"about": "These are for the first supercell, and the charges that came out stable, except those whose energy is only an estimate. Each functional relaxes from the last one's structure, and stops once it's predicted to gain under 8 meV more (16 in r²SCAN, after its first step), so distances may be a few hundredths of an Å off its own minimum, or still the last one's. One k-point can split bonds that should be equal, by as much as 6% for a soft centre in a narrow gap, and so a splitting of that size doesn't show a real distortion. A guest's move off its site may be false too. Orbitals are Kohn–Sham ones at the supercell's one k-point, which misses the band edges, and count from that functional's own valence-band top with no correction for the cell's charge, so they aren't transition levels. The nearest atoms needn't all be bonded.", "host_band_edges_on_r²SCAN's_structure_with_the_mean_potentials_aligned": {"r²SCAN": {"valence_band_top_eV": 0.0, "conduction_band_bottom_eV": 0.08}, "HSE06": {"valence_band_top_eV": -0.49, "conduction_band_bottom_eV": 0.19}}, "host_static_permittivity_in_HSE06_principal_values": [12.0, 12.0, 13.5], "r²SCAN": {"moments_and_shares": "within VASP's atomic spheres", "by_charge": {"+2": {"nearest_atoms_Å": {"N": [2.1, 2.11, 2.11], "In": [2.63]}, "largest_move_of_a_host_atom_Å": 0.26, "the_cell's_moment_μB": 0, "highest_filled_orbital": {"eV": -0.2, "percent_on_the_guest": 0}, "lowest_empty_orbital": {"eV": 1.24, "percent_on_the_guest": 0}}}}, "HSE06": {"moments_and_shares": "Hirshfeld's and Voronoi's, in our DFT code", "by_charge": {"+2": {"nearest_atoms_Å": {"N": [2.1, 2.11, 2.11], "In": [2.63]}, "largest_move_of_a_host_atom_Å": 0.25, "the_cell's_moment_μB": 0, "highest_filled_orbital": {"eV": -0.25, "percent_on_the_guest": 0}, "lowest_empty_orbital": {"eV": 1.85, "percent_on_the_guest": 1}}}}, "DD-RSH-CAM": {"moments_and_shares": "Hirshfeld's and Voronoi's, in our DFT code", "by_charge": {"+2": {"nearest_atoms_Å": {"N": [2.1, 2.11, 2.11], "In": [2.63]}, "largest_move_of_a_host_atom_Å": 0.25, "the_cell's_moment_μB": 0, "highest_filled_orbital": {"eV": -0.27, "percent_on_the_guest": 0}, "lowest_empty_orbital": {"eV": 2.02, "percent_on_the_guest": 1}}}}}, "structure": {"host": {"relaxed_in": "r²SCAN", "relaxed_by": "our DFT code", "cell": {"a": 3.547, "c": 5.722}, "sites": [["In", "2b", "1/3", "2/3", 0], ["N", "2b", "1/3", "2/3", 0.3794]], "starting_structure": "a measured one from the Crystallography Open Database"}, "defect_in_r²SCAN": {"supercell_vectors_Å": [[10.642, 0.0, 0.0], [5.321, 9.217, 0.0], [0.0, 0.0, 11.444]], "the_16_nearest_atoms_from_the_guest_by_charge_Å": {"+2": [["N", -1.67, -0.96, 0.85], ["N", 1.68, -0.95, 0.85], ["N", 0.02, 1.93, 0.85], ["In", -1.92, -1.11, -1.41], ["In", 0.03, 2.24, -1.41], ["In", 1.96, -1.1, -1.41], ["N", -1.69, 1.0, -1.87], ["N", 0.02, -1.98, -1.87], ["N", 1.75, 1.01, -1.88], ["In", -1.87, 1.09, 1.74], ["In", 0.01, -2.17, 1.73], ["In", 1.89, 1.09, 1.73], ["N", -3.56, 2.07, 0.92], ["N", 0.01, -4.12, 0.92], ["N", 3.58, 2.07, 0.92], ["In", -3.52, 2.05, -1.25]]}}}, "notes": {"on all the methods": ["Charges from +2 to 0 were calculated, in a supercell of 72 atoms whose images lie 10.6 Å apart. There, at one mean-value k-point, away from Γ, VASP relaxed twelve defect structures with PBEsol, and then, with r²SCAN, the best at each charge that the defect held. A relaxation stops, often at its first step in the second functional, once it is predicted to gain under 4 meV more in the first or 8 meV in the second (16 after its first step), and that gain is counted. One that runs out of steps may have up to 50 meV left. The size correction (after Kumagai and Oba) uses a static permittivity of 12.0 to 13.5 by axis, from our DFT code's perturbation theory with HSE06. That permittivity may not be converged. Of the structures in PBEsol, 4 began from random places, at a charge of +2. Where PBEsol left other forms near the best there, the lowest few were relaxed in r²SCAN too. That stage found no clearly lower state that is counted.", "No run was made at a negative charge, since the search stops where PBEsol shows no level of the defect's own for more electrons, so such a state isn't ruled out.", "Only its likeliest places and some random ones were calculated, so a lower one may have been missed.", "A guest that takes a host atom's site, and leaves that atom between the others, can count as this defect too, but the search often misses such forms. The values aren't compared with those of the two as separate defects, which may cost less.", "With so narrow a gap in r²SCAN the bands are far from parabolic, so the band mass is rough, and so is a shallow level's depth.", "Only the nearest neighbours are listed, so longer bonds may be left out.", "Every value leaves out spin–orbit coupling.", "The host was relaxed with its symmetry kept. On a coarser k-mesh that both codes took, VASP's gap with the supercell's PAW files differs from our DFT code's in HSE06 by −0.010 eV (−1.4%), and in DD-RSH-CAM by +0.002 eV (+0.3%).", "DD-RSH-CAM's share of exact exchange comes from the electronic permittivity in HSE06, since r²SCAN nearly closes the gap, and wasn't made self-consistent. Fitted to the screening in the random-phase approximation on r²SCAN's bands, its inverse range is 1.35 Å⁻¹.", "The search can still miss a lower structure. In 91 settled defects of a random sample, twelve further random starting structures at each charge that they held lowered the least energy at some Fermi level by over 0.1 eV in 11, in r²SCAN's first supercell. The median of those falls was 0.4 eV (17% of the gap), and the largest 1.9 eV. Counting unstable charges too, 27 of 424 states fell by over 0.1 eV. This record's values include no such further random structures.", "To scale any error here, 0.1 eV is 15% of this crystal's gap in HSE06. The tests and other runs of ours that the methods' notes cite mostly used earlier builds of the programs."], "on r²SCAN": ["Aligned by the mean electrostatic potential, HSE06's valence-band top lies 0.49 eV below r²SCAN's, and its conduction-band bottom 0.11 eV above r²SCAN's, whose gap is 0.08 eV with the supercell's settings. Unless it is said below, a deep level stays put while those edges move, so its depth changes by that edge's shift.", "With r²SCAN, VASP also relaxed the states that are stable or nearly so in a larger supercell, of 140 atoms whose images lie 13.6 Å apart, and corrected them likewise. That changed their energies by −0.14 eV at +2. In that cell they and the perfect crystal were last relaxed with four k-points in place of one, which by itself changed their energies by up to 0.01 eV. The results include those changes, while the structures are the first cell's. Any other charge takes the change of the nearest one that was repeated. Counting from the valence-band top, the first cell alone gave (+2/+1) shallow, about 0.021 eV from the conduction-band bottom by a hydrogen-like model; (+1/0) shallow, under 0.01 eV from the conduction-band bottom by a hydrogen-like model. A still larger cell might move the formation energy by up to as much again, either way.", "The level (+2/+1) is shallow: no deeper state of its electron was found by a search that began in PBEsol, and a hydrogen-like model with a calculated band mass of 0.062 free-electron masses binds it by roughly 0.021 eV. The level (+1/0) is shallow: no deeper state of its electron was found by a search that began in PBEsol, and a hydrogen-like model with a calculated band mass of 0.062 free-electron masses binds it by under 0.01 eV.", "At a charge of +2, it has 3 N at 2.11 Å.", "By these energies the crystal can't form from N₂ at 1000 K and 1 bar (−1.03 eV for N), so the growth that needs the least of that gas is taken, whether or not it is the best. From its element at 0 K, whatever else that would form, it costs 1.40 eV less.", "With the Fermi level less than 0.22 eV above the valence-band top its energy is below zero, so it would form until it had pushed the Fermi level back.", "The chemical potentials rest on energies at 0 K in r²SCAN, by our DFT code, of the elements, the host and any competing phases, each relaxed within its symmetry and searched for lower magnetic states in small cells. Those phases were picked from lists of known and predicted crystals by earlier calculations and learned potentials' estimates, so one may have been missed. Unmeasured cells that seem to be only the host with a little of the guest weren't counted."], "on HSE06": ["Our DFT code then relaxed the perfect cell and two of the defect's structures in HSE06, on the same lattice. The perfect cell's atoms hardly moved. The valence-band top and the gap of 0.68 eV are HSE06's by our DFT code for the crystal's own cell, whose atoms were relaxed likewise, but on a k-mesh and with its symmetry kept. That hardly changed the gap.", "At each structure's end our DFT code searched for a lower electronic state, with the net spin free. The atoms were held in that search, so it can miss a state that is lower only once they have moved. For the states that count it found none more than 0.03 eV lower.", "With r²SCAN, VASP also relaxed the states that are stable or nearly so in a larger supercell, of 140 atoms whose images lie 13.6 Å apart, and corrected them likewise. That changed their energies by −0.14 eV at +2. In that cell they and the perfect crystal were last relaxed with four k-points in place of one, which by itself changed their energies by up to 0.01 eV. HSE06 wasn't run in that cell, and its energies at those charges are given the same changes. Any other charge takes the change of the nearest one that was repeated.", "As the Fermi level rises through the gap, the defect's charge goes from +2 to +1, then 0. (+2/+1) is shallow: no deeper state of its electron was found, and a hydrogen-like model with a calculated band mass of 0.062 free-electron masses binds it by roughly 0.021 eV. (+1/0) is shallow: no deeper state of its electron was found, and a hydrogen-like model with a calculated band mass of 0.062 free-electron masses binds it by under 0.01 eV. No negative state was found to be stable in the gap.", "Counting from the valence-band top, the study from r²SCAN's energies, in the same gap, has (+2/+1) shallow, about 0.021 eV from the conduction-band bottom by a hydrogen-like model; (+1/0) shallow, under 0.01 eV from the conduction-band bottom by a hydrogen-like model.", "At a charge of +2, it has 3 N at 2.11 Å.", "In HSE06 some of the charge is in a band at a charge of +1, so that state is left out.", "The defect's own relaxation in HSE06 gained 0.01 eV at +2.", "These further numbers aren't settled. A state at a charge of +1 isn't counted, since some of the charge is in a band. If it is counted, then by HSE06's own states, at +2 and +1, (+2/+1) lies 0.75 eV inside the conduction band. The energy of so spread an electron depends on the cell. At its one k-point, the perfect crystal's lowest empty level lies 1.30 eV above the conduction-band bottom, and the electron gains up to 0.12 eV by exchange with itself.", "A shallow level's depth isn't the hybrid's own, since the model takes the mass and permittivity that the study in r²SCAN used."], "on DD-RSH-CAM": ["Our DFT code then relaxed the perfect cell and two of the defect's structures in DD-RSH-CAM, on the same lattice. The perfect cell's atoms hardly moved. The valence-band top and the gap of 0.68 eV are DD-RSH-CAM's by our DFT code for the crystal's own cell, whose atoms were relaxed likewise, but on a k-mesh and with its symmetry kept. That hardly changed the gap. DD-RSH-CAM's share of exact exchange falls from 100% at short range to 14% at long range, which is the inverse of the crystal's electronic permittivity, and is half way between at 0.4 Å.", "At each structure's end our DFT code searched for a lower electronic state, with the net spin free. The atoms were held in that search, so it can miss a state that is lower only once they have moved. For the states that count it found none more than 0.03 eV lower.", "With r²SCAN, VASP also relaxed the states that are stable or nearly so in a larger supercell, of 140 atoms whose images lie 13.6 Å apart, and corrected them likewise. That changed their energies by −0.14 eV at +2. In that cell they and the perfect crystal were last relaxed with four k-points in place of one, which by itself changed their energies by up to 0.01 eV. DD-RSH-CAM wasn't run in that cell, and its energies at those charges are given the same changes. Any other charge takes the change of the nearest one that was repeated.", "As the Fermi level rises through the gap, the defect's charge goes from +2 to +1, then 0. (+2/+1) is shallow: no deeper state of its electron was found, and a hydrogen-like model with a calculated band mass of 0.062 free-electron masses binds it by roughly 0.021 eV. (+1/0) is shallow: no deeper state of its electron was found, and a hydrogen-like model with a calculated band mass of 0.062 free-electron masses binds it by under 0.01 eV. No negative state was found to be stable in the gap.", "Counting from the valence-band top, the study from r²SCAN's energies, in HSE06's gap of 0.7 eV, has (+2/+1) shallow, about 0.021 eV from the conduction-band bottom by a hydrogen-like model; (+1/0) shallow, under 0.01 eV from the conduction-band bottom by a hydrogen-like model.", "At a charge of +2, it has 3 N at 2.10 Å.", "In DD-RSH-CAM some of the charge is in a band at a charge of +1, so that state is left out.", "The defect's own relaxation in DD-RSH-CAM gained 0.02 eV at +2.", "These further numbers aren't settled. A state at a charge of +1 isn't counted, since some of the charge is in a band. If it is counted, then by DD-RSH-CAM's own states, at +2 and +1, (+2/+1) lies 0.79 eV inside the conduction band. The energy of so spread an electron depends on the cell. At its one k-point, the perfect crystal's lowest empty level lies 1.47 eV above the conduction-band bottom, and the electron gains up to 0.24 eV by exchange with itself.", "A shallow level's depth isn't the hybrid's own, since the model takes the mass and permittivity that the study in r²SCAN used."]}, "run_times": ["HSE06 single point, with a search for lower states, in our DFT code (72 atoms): 301 s on 8 vCPUs (AMD EPYC).", "HSE06 relaxation, with a search for lower states, in our DFT code, 3 runs (72 to 73 atoms): 306 to 3,857 s each on 8 vCPUs (Intel Xeon).", "HSE06 band edges of the host in our DFT code (4 atoms): 7 s on 16 vCPUs (AMD EPYC).", "HSE06 relaxation of the host's own cell in our DFT code (4 atoms): 11 s on 8 vCPUs (AMD EPYC).", "DD-RSH-CAM single point, with a search for lower states, in our DFT code (72 atoms): 409 s on 8 vCPUs (AMD EPYC).", "DD-RSH-CAM relaxation, with a search for lower states, in our DFT code, 3 runs (72 to 73 atoms): 298 to 1,292 s each on 8 vCPUs (AMD EPYC, Intel Xeon).", "DD-RSH-CAM band edges of the host in our DFT code, 2 runs (4 atoms): 10 to 19 s each on 16 vCPUs (AMD EPYC, Intel Xeon).", "DD-RSH-CAM relaxation of the host's own cell in our DFT code (4 atoms): 12 s on 8 vCPUs (AMD EPYC).", "HSE06 single point of a reference in our DFT code (2 atoms): 24 s on 8 vCPUs (AMD EPYC).", "r²SCAN single point, with a search for lower states, in our DFT code, 2 runs (72 to 73 atoms): 78 to 104 s each on 8 vCPUs (Intel Xeon).", "r²SCAN single point of a reference in our DFT code (2 atoms): 3 s on 8 vCPUs (AMD EPYC)."]}